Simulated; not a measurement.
{"material": "amorphous C₅₃Si₄₇ at 2.746 g/cm³", "nominal_atomic_percent": {"C": 53.0, "Si": 47.0}, "how_its_cells_were_made": "Learned potentials (NEPs) cooled 6 melts of about 100 atoms (starting temperature 3700 to 4000 K) at 8.5 to 32 K/ps, at the stated density. Of several coolings of each, the amorphous one of lowest energy was annealed by the learned potential PET-MAD. The amorphous ones were 1 from NEP89 and 4 from the NEP fitted to PBEsol. VASP, in r²SCAN+rVV10 without spin, then relaxed each glass's atoms at 0 K. Springs hindered gas molecules from forming while it was hot. The density is an input. So fast a quench leaves far more dangling bonds than a real film has, and the composition may really crystallise or unmix.", "remarks": ["Some of these results are doubtful; see the notes after them."], "cells": 5, "density": {"method": "It's an input.", "g_per_cm3": 2.75}, "pressure": {"method": "The static pressure at that density, in r²SCAN+rVV10 by our DFT code.", "known_error": "It was within 1.5 GPa of VASP's in 19 films. It depends on the quench, and isn't a prediction of a deposited film's stress.", "gpa": -9.9}, "thermal_conductivity": {"method": "Calculated by the harmonic theory of Allen and Feldman, in r²SCAN+rVV10 without spin, by our plane-wave PAW DFT code. That relaxed each cell's atoms again at its volume, to 0.003 eV/Å, and found its force constants by perturbation theory, at 500 eV and the k-point (¼, ¼, ¼). They were interpolated to 4×4×4 wavevectors, with the long-ranged forces of the Born charges. Those forces are left out in cells 1, 2, 3 and 4, where the filled and empty levels at that k-point, which may be a defect's, lie within 0.5 eV, and the levels there are smeared by 0.05 eV. A mode's diffusivity sums its couplings to the others by the heat flux, and we gave that sum's delta function a Gaussian's standard deviation of 1.7 to 1.8 meV, which is four spacings of the lower half of the modes. The modes have Bose–Einstein statistics, and the structure is frozen at every temperature. Anharmonicity, the long free paths of sound waves, any electrons' heat and a film's interfaces are left out.", "known_error": "It failed its check, and can read far too low. For 17 films of silicon nitride, silicon and carbon at room temperature, it gave a median 0.7 of the measured value, and 0.4 to 1.0 for eight in ten. It told them apart no better than one constant does. Hydrogenated silicon came out at a third of the measured value, and a bulk diamond-like carbon at under a tenth. Three carbon films read 0.8 to 1.5 at room temperature, and 0.4 to 0.9 at 100 K.", "numerical_tests": "In tests on ten networks' cells, more k-points moved the value at 300 K by 1% or less, and the Born charges' forces by up to 3%. Twice the atoms raised silicon's by 11%. VASP's force constants, with our own sum, agreed within about 1% in one cell.", "cautions": ["Some of these results are doubtful; see the notes after them."], "at_300_k_w_per_m_k": 1.4, "its_standard_error_over_the_cells": 0.02, "by_cell_at_300_k_w_per_m_k": {"1": 1.32, "2": 1.41, "3": 1.41, "4": 1.4, "5": 1.45}, "thermal_diffusivity_at_300_k_mm2_per_s": 0.67, "by_temperature_w_per_m_k": {"100 K": 0.544, "150 K": 0.883, "200 K": 1.12, "250 K": 1.29, "300 K": 1.4, "400 K": 1.54, "500 K": 1.61, "600 K": 1.66}, "notes_on_the_results": {"cautions": ["In every cell, halving or doubling the Gaussian changes the value at 300 K by 10 to 14%.", "In every cell, halving or doubling the Gaussian changes the value at 100 K by 21 to 28%."]}}, "minimum_thermal_conductivity": {"method": "Cahill and Pohl's formula, for comparison, with the speeds of sound from Voigt's averages of VASP's r²SCAN+rVV10 elastic constants. For those a learned potential proposed how the ions follow a strain.", "known_error": "For 17 films, the value at 300 K was a median 0.75 of the measured one, and 0.55 to 1.5 for eight in ten. It told them apart no better than one constant does.", "longitudinal_and_transverse_speeds_km_per_s": [10.3, 6.62], "at_300_k_w_per_m_k": 1.6, "at_high_temperature_w_per_m_k": 2.5}, "thermodynamics": {"method": "Our harmonic sums over the same r²SCAN+rVV10 modes of our DFT code, at constant volume.", "known_error": "They weren't checked against measurements. They leave out anharmonicity, expansion, the glass transition and the configurational entropy.", "heat_capacity_j_per_g_k": {"100 K": 0.159, "150 K": 0.333, "200 K": 0.501, "250 K": 0.644, "300 K": 0.761, "400 K": 0.925, "500 K": 1.03, "600 K": 1.09}, "vibrational_entropy_at_300_k_j_per_k_and_mole_of_atoms": 10.4, "zero_point_energy_mev_per_atom": 101.0}, "vibrations": {"method": "Our sums over the same harmonic r²SCAN+rVV10 modes and Allen–Feldman diffusivities of our DFT code, with the cells pooled. A participation ratio is 1 where all atoms share a mode's energy equally.", "known_error": "They weren't checked against measurements. In four cells of various glasses, VASP's wavenumbers agreed within about 5 cm⁻¹ (root mean square). So small a cell describes the lowest band poorly, and overstates a localised mode's participation ratio.", "columns": ["per cent of the modes", "their mean diffusivity in mm²/s", "per cent of the conductivity at 300 K", "their mean participation ratio at Γ", "per cent of the infrared intensity at Γ, by the Born charges of cell 5"], "by_wavenumber_per_cm": {"0 to 100": [0.5, 5.406, 6.7, 0.18, 0.0], "100 to 200": [4.8, 1.78, 20.3, 0.33, 1.2], "200 to 300": [13.1, 0.912, 26.5, 0.43, 0.8], "300 to 400": [16.4, 0.774, 25.3, 0.42, 1.5], "400 to 500": [12.0, 0.582, 12.1, 0.43, 3.3], "500 to 600": [11.9, 0.255, 4.4, 0.33, 10.0], "600 to 700": [12.9, 0.141, 2.1, 0.24, 25.1], "700 to 800": [13.1, 0.132, 1.6, 0.21, 35.2], "800 to 900": [9.1, 0.1, 0.7, 0.14, 15.1], "900 to 1000": [4.0, 0.047, 0.1, 0.06, 7.0], "1000 to 1100": [0.7, 0.004, 0.0, 0.03, 0.3], "1100 to 1200": [0.4, 0.009, 0.0, 0.03, 0.3], "1200 to 1300": [0.2, 0.0, 0.0, 0.02, 0.0], "1300 to 1400": [0.4, 0.0, 0.0, 0.02, 0.0], "1400 to 1500": [0.4, 0.0, 0.0, 0.02, 0.2], "1900 to 2000": [0.1, 0.0, 0.0, 0.02, 0.0], "2000 to 2100": [0.1, 0.0, 0.0, 0.02, 0.0]}}, "notes_on_the_results": {"remarks": ["1 of the 6 melts ended with crystallites or stacked layers, and is left out."]}, "run_times": ["r²SCAN+rVV10 relaxation, perturbation theory and Allen–Feldman sums in our DFT code, 4 runs (100 atoms): 390 to 444 s each on 16 vCPUs (AMD EPYC).", "r²SCAN+rVV10 relaxation, perturbation theory with a field and Allen–Feldman sums in our DFT code (100 atoms): 506 s on 16 vCPUs (AMD EPYC)."]}